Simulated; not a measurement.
{"formula": "Sr2MgZn6", "space_group": "P-3m1", "property": "optical response and colour of a metal", "method": {"name": "r²SCAN", "program": "dft", "known_error": "In our tests on 21 metals, its reflectance near 633 nm missed the measured one by 4 percentage points in the median, but by 19 to 28 in copper, TiN and AuAl₂, and in an earlier test by 38 in VN."}, "notes": ["The spectrum is that of independent particles, without local fields or spin–orbit coupling. The free electrons' damping isn't calculated, but taken as 0.1 eV. The transitions between bands are smeared by 0.1 eV, and their lifetimes, which would smooth peaks and dips, are left out.", "A reflectance is a flat surface's at normal incidence, and the colour is that of its mirror reflection in daylight. They and ε are means over polarisations. The film is free-standing and has that mean ε, and the sunlight is AM1.5G. The sphere is far smaller than the wavelength, and a value for a range is a mean over photon energy.", "The lowest plasmon is taken as the first energy at which ε₁ rises through zero with an ε₂ under 2, or under 5 if that zero is sharp. The strongest peak of energy loss can lie far higher. Over 8 eV ε₁ often grazes zero, so the plasmon can be many eV wide, and another zero could have counted. Its energy hasn't been tested against measurement."], "values": {"unscreened_plasma_energy_of_free_electrons_eV": 5.05, "least_unscreened_plasma_energy_over_polarisations_eV": 4.45, "polarisation_of_plasmon_and_onset": "across c", "lowest_plasmon_eV": 10.65, "interband_onset_eV": null, "reflectance_percent": {"450 nm": 68, "550 nm": 74, "633 nm": 78, "650 nm": 78}, "permittivity_at_633_nm": {"ε1": -18, "ε2": 13}, "interband_ε2": {"0.5 eV": 120, "0.75 eV": 80, "1 eV": 48, "1.25 eV": 29, "1.5 eV": 21, "2 eV": 12, "3 eV": 5.8, "5 eV": 2.9}, "plasmonic_quality_−ε1/ε2_at_633_nm": 1.4, "colour_CIELAB": {"L*": 89, "a*": 1, "b*": 5, "C*": 5}, "sunlight_absorbed_by_an_opaque_piece_percent": 23, "daylight_through_a_10_nm_film_percent": 31, "width_of_hyperbolic_range_eV": 0.0, "absorption_of_a_small_sphere_in_water_um2_per_um3": {"400 to 700 nm": 19, "700 to 1350 nm": 2.8}, "mean_interband_ε2_from_800_to_2500_nm": 54}, "structure": {"cell": {"a": 6.015, "c": 6.164}, "sites": [["Sr", "2d", "1/3", "2/3", 0.1469], ["Mg", "1a", 0, 0, 0], ["Zn", "6i", 0.1816, 0.8184, 0.6442]], "relaxed_in": "r²SCAN", "starting_structure": "a calculated one from the Alexandria database"}, "ground_state": {"method": "r²SCAN", "program": "dft", "energy_above_hull_meV_per_atom": 74, "magnetic_order": "none"}, "notes_on_the_results": {"notes": ["The free electrons' plasma energy is 5.05 eV (5.3 across c and 4.5 along c). The plasmon is given for light polarised across c, where the crystal conducts best. With the transitions between bands, the lowest plasmon lies at 10.65 eV, where that polarisation's ε₁ rises through zero and ε₂, with the free electrons' part, is 0.57.", "For light polarised across c, the ε₂ of the transitions between bands is already over 1 at 0.3 eV, the lowest energy that is looked at, so no onset is given. A clear window, in which it stays under 1 just above the plasmon, is looked for only where the plasmon lies under 5 eV.", "At 633 nm, depending on the polarisation, it reflects 80% across c and 74% along c, a contrast of 6 points.", "The absorption of a small sphere of it in water has no strong, clear peak between 0.5 and 5 eV, but rises to 186 μm² per μm³ by 5 eV. The sphere's plasmon needs ε₁ near −3.5 and a small ε₂."]}, "run_times": {"this_property": ["r²SCAN single point with independent-particle optics (9 atoms, 7×7×7 k-mesh, 119 bands, k·p interpolation between the k-points): 70 s on 4 vCPUs (AMD EPYC)."]}}